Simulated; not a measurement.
{"formula": "Ti2Co4GaGe", "space_group": "R-3m", "property": "relaxed structure and formation energy", "method": {"name": "r²SCAN", "program": "dft", "known_error": "On magnetic metals in our tests, it missed measured formation enthalpies by 0.08 eV per atom and volumes by 2% on average. Its competing phases and elements may have used any of our builds. Put on one zero, their energies agreed within 0.13 meV per atom in nine of ten, but about one magnetic run in fifty ended in another state."}, "notes": ["A learned potential took the relaxation's first steps, and DFT finished it. No distortion of lower symmetry was looked for, except any that an order of spins or orbitals brings, so the crystal may be unstable against one.", "The hull is built from a list of measured and predicted phases of these elements, in the same method. Most of those were relaxed by a learned potential and then loosely by DFT, which in a few left the potential's cell as it was.", "In our tests the cohesive energies of 22 transition metals missed by 0.4 eV per atom on average, and a compound carries its elements' errors in proportion.", "The states at the Fermi level are averaged over about 0.1 eV.", "A label such as Co1 counts that element's sites, in the structure's order.", "Our list of phases has no other structure of this formula, so none was compared.", "r²SCAN puts the magnetic metals Cr, Fe and Co too low in energy beside many of their compounds, so one that has been made can seem unstable, most of all where that element is among its competing phases. In our tests, the formation energies of CoSb, Co₂P, Zr₂Co, HfCo₂, FeGe, FeSi and Cr₃Si lay about 0.1 to 0.2 eV per atom above measured ones, but those of Pt's alloys with Cr or Fe (CrPt₃, FePt, FePt₃ and Fe₃Pt) lay about as far below.", "r²SCAN can give a metal moments that are too large, or that the real one lacks, and can choose the wrong order."], "structure": {"cell": {"a": 4.1, "c": 20.082}, "sites": [["Ti", "6c", 0, 0, 0.2507], ["Co", "6c", 0, 0, 0.1258], ["Co", "6c", 0, 0, 0.3759], ["Ga", "3a", 0, 0, 0], ["Ge", "3b", 0, 0, 0.5]], "relaxed_in": "r²SCAN", "before_relaxation": {"source": "a guess, made by putting other elements into another crystal's structure, and relaxing or resizing it with learned potentials", "space_group": "R-3m", "cell": {"a": 4.103, "c": 20.091}, "sites": [["Ti", "6c", 0, 0, 0.2506], ["Co", "6c", 0, 0, 0.1256], ["Co", "6c", 0, 0, 0.3756], ["Ga", "3a", 0, 0, 0], ["Ge", "3b", 0, 0, 0.5]]}}, "values": {"formation_energy_eV_per_atom": -0.502, "energy_above_hull_meV_per_atom": 4, "cohesive_energy_eV_per_atom": 4.88, "band_gap_eV": 0.0, "states_at_fermi_level_per_eV_per_atom": 0.33, "unenhanced_sommerfeld_coefficient_mJ_per_K2_per_mol_of_atoms": 0.78, "density_g_per_cm3": 8.07, "volume_Å3_per_atom": 12.18, "magnetic_order": "ferromagnetic", "kind_of_order_is_decided_in_this_method": true, "net_moment_μB_per_formula_unit": 3.0, "dimensions_of_bonding": 3, "is_polar": false, "nearest_neighbours_Å": {"Co–Ge": 2.49, "Ti–Co": 2.5, "Co–Ga": 2.52}, "neighbours": {"Ti": "8 Co (3 at 2.50, 2 at 2.51 and 3 at 2.52 Å), 3 Ga at 2.89 Å and 3 Ge at 2.91 Å", "Co1": "3 Ge at 2.51 Å, 4 Ti (1 at 2.51 and 3 at 2.52 Å), 1 Ga at 2.53 Å and 6 Co (3 at 2.88 and 3 at 2.90 Å)", "Co2": "1 Ge at 2.49 Å, 4 Ti (3 at 2.50 and 1 at 2.51 Å), 3 Ga at 2.52 Å and 6 Co (3 at 2.90 and 3 at 2.92 Å)", "Ga": "8 Co (6 at 2.52 and 2 at 2.53 Å) and 6 Ti at 2.89 Å", "Ge": "8 Co (2 at 2.49 and 6 at 2.51 Å) and 6 Ti at 2.91 Å"}, "lowest_mixture_of_other_formulas": [{"formula": "Co2TiGa", "space_group": "Fm-3m", "share_of_atoms": 0.5, "formation_energy_eV_per_atom": -0.509, "structure_is_from": "the Materials Project"}, {"formula": "Co2TiGe", "space_group": "Fm-3m", "share_of_atoms": 0.5, "formation_energy_eV_per_atom": -0.504, "structure_is_from": "the Materials Project"}], "energy_above_that_mixture_meV_per_atom": 4}, "notes_on_the_results": {"notes": ["The formation energy is relative to ω-Ti (lower in r²SCAN than its usual form), ferromagnetic fcc Co (lower in r²SCAN than its usual form), α-Ga and diamond Ge.", "The relaxed crystal is itself among the listed phases, one built by analogy with a form of Mn₂Co₄GaGe."]}, "run_times": {"relaxation_and_ground_state": ["The learned potential PET-OMat, first guess at the structure, which DFT may not use (8 atoms): 9 s on 4 vCPUs (Intel Xeon).", "r²SCAN single point, 8 runs (8 atoms): from 7 s (108 k-points, spin-polarised) to 36 s (500 k-points, spin-polarised, light settings) on 4 vCPUs (AMD EPYC), summing to 2.2 min.", "r²SCAN single point, 13 runs (16 atoms, spin-polarised): from 7 s to 31 s (both of those: 256 k-points, light settings) on 16 vCPUs (AMD EPYC), summing to 4.1 min.", "r²SCAN relaxation, 4 runs (spin-polarised): from 12 s (8 atoms, 500 k-points, 5 steps) to 43 s (16 atoms, 420 k-points, 4 steps) on 16 vCPUs (AMD EPYC), summing to 1.8 min.", "r²SCAN single point (16 atoms, 256 k-points, spin-polarised, light settings): 94 s on 16 vCPUs (AMD EPYC).", "r²SCAN single point with band energies (8 atoms, 864 k-points, bands at 213 k-points, spin-polarised): 16 s on 16 vCPUs (AMD EPYC).", "r²SCAN single point with band energies (8 atoms, 864 k-points, bands at 8 k-points, spin-polarised): 21 s on 4 vCPUs (AMD EPYC).", "Together these used 2.2 vCPU-hours."]}}